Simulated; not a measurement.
{"what": "Modifying a surface, as before an etch: added H, on bare bixbyite In₂O₃(111)", "coverage": "36 H atoms in the cell, which is 20.3 per nm², or 36 for each (1×1) cell of the unreconstructed face", "series": "The coverage changes, through 4, 8, 12, 18, 24 and 36 in the cell.", "method": "Plane-wave PAW DFT in our DFT code, with a smooth cutoff centred on 570 eV, a Γ-centred 2×2 mesh, a dipole correction, and Gaussian smearing of 0.02 eV, extrapolated to zero. Slabs and gases were relaxed in r²SCAN+rVV10. RPBE, rev-vdW-DF2 and HSE06 are single points on the r²SCAN+rVV10 structures and lattice, and of those only rev-vdW-DF2 has dispersion. The cell keeps the untreated lattice, so a modified layer can be strained. Energies have no zero-point, thermal or spin–orbit terms, and none is a barrier. Each slab's energy had a search for lower electronic states, spin-polarised ones included (a lighter one in HSE06). Each gas is the lowest of a few shapes, in each functional's own lowest spin, which needn't be the measured ground state.", "starting_surface": "In₄₈O₇₂, over 177.7 Å². The slab was cut from the bulk crystal, with 3 trilayers, of which the lowest is held. Its back is bare and relaxed.", "search": "Basin hopping with short anneals, on the learned potentials PET-MAD-XS and PET-MAD-S (1.6), which have no spin, tried 8,242 structures, with the added atoms on the surface, in its bonds and beneath it. From the lowest, 200 more were tried on another learned potential. The lowest structures at a neighbouring coverage (after a further search) were also tried here, first on a learned potential. The structure shown was missed by this coverage's own search, and found by a further search from a neighbouring coverage's lowest. The surface's own atoms could move, but none was added or lost. A structure didn't count if a molecule had come off (but for a hydride that hydrogen bonds hold), if two like added atoms had bonded, if one lay among the held atoms, or if it stood over 6 Å above the starting top. DFT calculated 24 of them and relaxed 20, with PET-MAD-S choosing the optimiser's steps. The lowest in this cell needn't be the real surface's form, nor one that it can reach.", "known_errors": "This surface's values haven't been checked against measurements. On elemental metals, r²SCAN+rVV10 overbound 14 measured adatoms by a mean 12% of their bonds (0.41 eV), and RPBE erred by 5%. Against nine measured enthalpies of reactions among main-group gases, the bare electronic energies were off by a mean 2% (0.16 eV) in r²SCAN+rVV10, 8% in RPBE, 5% in rev-vdW-DF2 and 2% in HSE06. Against four of tungsten's fluorides, which also lack spin–orbit coupling, r²SCAN+rVV10 overbound by a mean 7% (0.9 eV). Removal energies haven't been checked against measurements, and aren't etch rates. They can jump by several eV between coverages, with how well the hole heals. Of about 1,600 whose remaining atoms another calculation also reached, a fifth were over 10% lower with the rest in its lowest known form. RPBE's removal energies can be far below the others'. In one test each on Si, TiN and HfO₂, relaxing the slabs in RPBE at its own volume raised them by 1, 5 and 19% (up to 0.65 eV), which closed under a fifth of that difference. A second search, twice as hard and from another seed, ended over 0.05 eV a cell above or below the first in 3 of 78 plain overlayers, and in 33 of 76 rebuilt layers. Those 33 differed by a median 3% of the mean reaction energy (0.04 eV), and four by over 10%. On the same structures and one k-point, VASP differed from our DFT code by a mean 0.7% in both 173 reaction energies (0.01 eV) and 100 removal energies (0.03 eV). Lower structures can still have been missed. A rebuilt layer's shift of levels depends on the structure that its search ended in, which all the methods share. In 76 such layers a second search moved it by a mean 22% (0.24 eV) in r²SCAN+rVV10, and by up to 2 eV, with a change of sign. It moved 78 plain overlayers' shifts by a mean 4%, and seven of those by 0.05 to 0.5 eV.", "doubts": ["Some of these results are doubtful; see the notes after them."], "lowest_structure_in_r²SCAN+rVV10": "Back bonds broken in the cell: 33. Added atoms that lie beneath a neighbour, other than H on N, O or a halogen: 1. Atoms other than H, N, O, S and halogens that lie over 1.2 Å from the starting places that they best match: 4 In (up to 5.4 Å; 3 lifted by over 1.5 Å, and at most 3.4). New bonds among the surface's own atoms: 2 In–O and 5 In–In. Formed, and still on the surface: 7 H₂O (2 bonded to an atom of the surface).", "reaction_energies_eV (negative is downhill)": [{"reaction": "1/2 H₂(g) → H(surface)", "mean_from_the_starting_surface": {"r²SCAN+rVV10": -0.08, "RPBE": -0.08, "rev-vdW-DF2": -0.12, "HSE06": -0.16}, "methods_on_its_sign": "they agree", "mean_from_24_to_36_in_the_cell": {"r²SCAN+rVV10": 0.15, "RPBE": 0.17, "rev-vdW-DF2": 0.16, "HSE06": 0.08}}, {"reaction": "H(g) → H(surface)", "mean_from_the_starting_surface": {"r²SCAN+rVV10": -2.42, "RPBE": -2.36, "rev-vdW-DF2": -2.55, "HSE06": -2.43}, "methods_on_its_sign": "they agree"}], "taking_off_an_atom": {"about": "The energy to take one atom of the surface into the gas, alone or with ligands from within 5 Å. PET-MAD-S ranked up to 12 unlike atoms that have enough within that reach, mostly with only their own and the nearest others, and DFT relaxed what the easiest of those left behind. That had no further search, so each value is an upper bound on its reaction's energy in this cell. A lone atom was taken from a modified site. Bonds and moves are net changes, since a like atom can drop into the hole. Only these products were tried.", "from_this_surface": [{"leaves_as": "H₂O(g)", "its_unpaired_electrons_in_r²SCAN+rVV10": 0, "energy_eV": {"r²SCAN+rVV10": 0.98, "RPBE": 0.46, "rev-vdW-DF2": 0.89, "HSE06": 0.99}, "methods_on_the_sign": "they agree", "its_ligands": "It had 2 of its 2 ligands already.", "atoms_tried": 11, "largest_move_of_the_rest_Å": 1.12, "doubts": ["Some of these results are doubtful; see the notes after them."], "notes_on_the_results": {"doubts": ["It has little or no gap in r²SCAN+rVV10, and the mesh was chosen for a slab with one.", "In r²SCAN+rVV10, aligned at the held atoms, its highest filled level lies at +0.8 eV from the starting surface's lowest empty one, so electrons have probably gone into the conduction band. The step to the next level is then no true gap, and the energy may depend more than usual on the cell, the mesh and the functional."]}}]}, "the_modified_layer": {"about": "All in r²SCAN+rVV10, as means over each group. For the surface's own atoms, two numbers are the values before and after the modification. Bonds are judged by distance. A back bond joins two of the starting surface's atoms, other than H and terminal groups, and counts as broken once it's 25% longer or another atom has gone into it. ICOHP (more negative for a stronger covalent bond, and not a bond energy) and the bond order ICOBI come from our DFT code's own, still provisional projection, and compare only between bonds of the same elements. Bader's charges are left out where their basins are in doubt. Löwdin's depend on the projection, and show only trends.", "added_atoms": [{"atoms": "27 H, bonded to 1 O", "height_over_those_Å": 0.49, "Bader_charge_e": 0.6, "Löwdin_charge_e": 0.39, "H–O": {"length_Å": 0.98, "range_Å": [0.96, 1.03], "ICOHP_eV": -9.21, "ICOBI": 0.75}}, {"atoms": "8 H, bonded to 1 In", "height_over_those_Å": 0.95, "Bader_charge_e": -0.4, "Löwdin_charge_e": -0.16, "H–In": {"length_Å": 1.761, "range_Å": [1.71, 1.81], "ICOHP_eV": -4.77, "ICOBI": 0.82}}, {"atoms": "1 H, bonded to 1 In, with at least one of those over 0.6 Å above it", "height_over_those_Å": -0.82, "Bader_charge_e": -0.47, "Löwdin_charge_e": -0.23, "H–In": {"length_Å": 1.826, "ICOHP_eV": -3.77, "ICOBI": 0.73}}], "lowest_and_highest_added_atom_over_the_starting_top_Å": [-2.45, 3.44], "mean_distance_to_the_nearest_like_added_atom_Å": {"H": 1.95}, "the_surface's_atoms": [{"atoms": "3 In, bonded to 1 H of the added atoms", "rise_Å": 0.53, "Bader_charge_e": [1.9, 1.16], "change_of_Löwdin_charge_e": -0.7, "back_bonds_an_atom": {"before": 5.0, "kept": 2.7, "broken": 2.3, "new": {"In": 1.0}}, "kept_back_bonds": {"to": "O", "length_Å": [2.154, 2.2], "ICOHP_eV": [-3.8, -3.32], "ICOBI": [0.476, 0.41]}}, {"atoms": "2 lifted In, bonded to 3 H of the added atoms", "rise_Å": 2.61, "Bader_charge_e": [1.9, 0.82], "change_of_Löwdin_charge_e": -1.13, "back_bonds_an_atom": {"before": 5.0, "kept": 0.0, "broken": 5.0, "new": {"In": 1.0}}}, {"atoms": "13 O, bonded to 1 H of the added atoms", "rise_Å": 0.0, "Bader_charge_e": [-1.28, -1.29], "change_of_Löwdin_charge_e": 0.06, "back_bonds_an_atom": {"before": 3.6, "kept": 2.8, "broken": 0.8}, "kept_back_bonds": {"to": "In", "length_Å": [2.19, 2.268], "ICOHP_eV": [-3.62, -2.83], "ICOBI": [0.451, 0.329]}}, {"atoms": "2 O, bonded to 2 H of the added atoms", "rise_Å": 1.4, "Bader_charge_e": [-1.24, -1.27], "change_of_Löwdin_charge_e": 0.12, "back_bonds_an_atom": {"before": 3.0, "kept": 0.0, "broken": 3.0, "new": {"In": 1.0}}}, {"atoms": "5 lifted O, bonded to 2 H of the added atoms", "rise_Å": 3.01, "Bader_charge_e": [-1.26, -1.24], "change_of_Löwdin_charge_e": 0.08, "back_bonds_an_atom": {"before": 3.2, "kept": 0.0, "broken": 3.2}}], "broken_back_bonds_in_the_cell": 33, "held_by_hydrogen_bonds_alone": {"H₂O": 5}}, "levels_eV": {"about": "The edges are the highest filled and lowest empty levels on the mesh, from the vacuum over the top face. The whole slab's are often states of its untreated back, so the upper half's take only levels with a third or more of their weight above about the starting slab's middle, and can jump by 1 eV or more as a level crosses that share. They are a thin slab's, which may be surface states, and aren't the bulk's ionisation energy or electron affinity.", "edges": {"r²SCAN+rVV10": {"before": {"whole_slab": [-6.5, -5.09], "upper_half": [-6.5, -5.09]}, "after": "little or no gap, with the Fermi level at -3.38"}, "HSE06": {"before": {"whole_slab": [-7.18, -4.8], "upper_half": [-7.18, -4.8]}, "after": "little or no gap, with the Fermi level at -3.21"}}, "rise_of_the_vacuum_level_over_the_held_atoms'_potential": {"r²SCAN+rVV10": -0.89, "RPBE": -0.83, "rev-vdW-DF2": -1.05, "HSE06": -0.84}}, "other_structures": {"others_that_r²SCAN+rVV10_relaxed_to_within_0.01_to_0.2_eV_a_cell": 3, "some_with_other_sites_or_bonds (which needn't be the next lowest)": [{"r²SCAN+rVV10_energy_above_this_one_eV_a_cell": 0.01, "added_atoms": "26 H bonded to 1 O; 8 H bonded to 1 In; 1 H bonded to 1 In, with at least one of those over 0.6 Å above it; 1 H bonded to 2 In, with at least one of those over 0.6 Å above it. Broken bonds of the surface's own: 33. New ones: 7."}, {"r²SCAN+rVV10_energy_above_this_one_eV_a_cell": 0.18, "added_atoms": "26 H bonded to 1 O; 9 H bonded to 1 In; 1 H bonded to 2 In, with at least one of those over 0.6 Å above it. Broken bonds of the surface's own: 33. New ones: 6."}, {"r²SCAN+rVV10_energy_above_this_one_eV_a_cell": 0.52, "added_atoms": "21 H bonded to 1 O; 10 H bonded to 1 In; 3 H bonded to 2 In, with at least one of those over 0.6 Å above it; 2 H bonded to 2 In. Broken bonds of the surface's own: 23. New ones: 3."}]}, "structure": {"about": "Relaxed in r²SCAN+rVV10, in Cartesian Å, and without its 40 deepest atoms.", "cell": [[14.324, 0.0, 0.0], [-7.162, 12.405, 0.0], [0.0, 0.0, 27.0]], "added": ["H -0.39 2.23 13.39", "H -0.94 8.06 12.89", "H 9.39 5.29 12.87", "H -5.68 10.66 12.78", "H 9.37 7.79 12.69", "H 11.54 1.97 12.68", "H 10.17 2.74 12.61", "H -1.18 3.29 12.53", "H -1.44 5.56 12.33", "H 10.76 4.80 12.31", "H 6.67 8.60 12.28", "H -2.45 11.36 12.20", "H 0.04 7.32 11.93", "H 1.54 7.16 11.73", "H 9.92 0.43 11.59", "H -3.96 7.47 11.58", "H -2.39 7.33 11.28", "H 5.54 11.55 11.10", "H -5.44 11.73 11.07", "H -1.88 4.81 11.02", "H -0.40 1.95 10.98", "H 1.58 12.14 10.82", "H 2.40 2.91 10.81", "H -0.07 12.38 10.74", "H 9.28 4.84 10.62", "H 10.87 2.29 10.62", "H 7.54 2.44 10.22", "H -1.32 10.01 9.86", "H -1.99 8.37 8.95", "H -0.12 10.55 8.91", "H 3.48 4.66 8.75", "H 1.38 12.26 8.36", "H 5.27 3.06 7.94", "H 3.80 6.66 7.76", "H -0.62 12.37 7.55", "H -1.71 9.63 7.49"], "others": ["O -1.03 2.32 12.68", "O 9.80 4.59 12.35", "O 10.63 1.93 12.32", "O -0.91 7.35 12.25", "O -1.85 4.73 12.04", "In 8.35 9.11 12.01", "In 5.22 7.32 11.14", "O 2.57 12.15 10.92", "O -3.29 7.20 10.90", "In -1.66 11.60 10.67", "In 2.38 6.66 10.20", "O 5.51 11.64 10.15", "O -5.45 11.88 10.11", "O -0.26 1.94 10.01", "O 9.17 4.89 9.65", "O 10.83 2.24 9.63", "O -1.98 4.91 9.46", "In 8.86 9.44 9.29", "In 1.76 2.83 9.22", "In 7.26 6.38 9.17", "In 8.76 2.78 9.08", "In 11.02 0.07 9.04", "In 0.04 0.01 8.92", "In 10.75 6.19 8.91", "In -0.14 6.03 8.88", "In 2.08 9.17 8.86", "In 5.43 9.31 8.82", "In -3.61 12.25 8.75", "In -1.60 3.02 8.64", "O -1.97 7.56 8.41", "O 9.05 7.42 8.35", "O 0.66 10.73 8.33", "O 3.42 3.85 8.21", "O 3.66 10.58 8.19", "O 9.11 0.66 8.19", "O 0.33 3.87 8.10", "O -4.00 10.25 8.08", "O 7.18 10.45 8.05", "O 1.76 1.05 8.01", "O 12.64 0.92 7.91", "O 8.87 3.21 7.07", "O 5.66 2.98 7.06", "O 7.05 6.01 7.04", "O 3.74 6.48 6.79", "O 10.85 5.86 6.78", "O -0.26 6.27 6.64", "O 1.90 8.95 6.62", "O 6.77 0.05 6.61", "O 5.21 8.99 6.57", "O -1.94 3.38 6.55", "O -1.56 9.56 6.54", "O -3.26 12.38 6.52", "In 8.97 6.97 6.23", "In 3.78 4.28 6.17", "In -2.03 7.37 6.13", "In 0.38 10.40 6.11", "In 8.72 1.17 6.08", "In 1.68 6.94 6.07", "In -3.68 10.32 5.99", "In 3.60 10.29 5.99", "In 0.02 4.14 5.98", "In 7.19 4.16 5.97", "In 6.88 10.20 5.88", "In 2.04 0.87 5.85", "In 12.57 1.33 5.76", "In 5.65 7.11 5.73", "In 10.54 4.02 5.73", "In 5.30 1.29 5.67", "O 5.29 11.64 5.52", "O 0.30 1.99 5.51", "O -5.64 11.19 5.50", "O -3.88 8.28 5.43", "O 2.00 11.62 5.42", "O 1.94 4.91 5.39", "O 7.52 8.19 5.26", "O 3.48 2.41 5.25", "O 10.52 1.84 5.25", "O 5.41 5.03 5.02", "O 8.81 5.16 4.99", "O 7.20 2.22 4.98"]}, "notes_on_the_results": {"doubts": ["It has little or no gap in r²SCAN+rVV10, and the mesh was chosen for a slab with one.", "In r²SCAN+rVV10, aligned at the held atoms, its highest filled level lies at +0.8 eV from the starting surface's lowest empty one, so electrons have probably gone into the conduction band. The step to the next level is then no true gap, and the energy may depend more than usual on the cell, the mesh and the functional.", "In HSE06 the program warned of: gap may close."]}, "run_times": ["r²SCAN+rVV10 relaxation of the starting surface in our DFT code, with other functionals' single points (120 atoms): 1,735 s on 16 vCPUs (Intel Xeon).", "r²SCAN+rVV10 relaxations of a gas in our DFT code, with other functionals' single points, 3 runs (1 to 3 atoms): 29 to 800 s each on 8 vCPUs (AMD EPYC).", "relaxations with the treatment undone, on the learned potential PET-MAD-S (1.6): 45 s on 16 vCPUs (AMD EPYC 9755).", "HSE06 single points in our DFT code, from r²SCAN+rVV10's states (120 atoms): 53 s on one H200.", "basin hopping on the learned potentials PET-MAD-XS and PET-MAD-S (1.6), 4 runs (156 atoms): 5,243 to 13,032 s each on 16 vCPUs (AMD EPYC, Intel Xeon).", "random changes to structures, with no calculation: 10 s on 4 vCPUs (AMD EPYC).", "relaxations with a learned potential, and not DFT, 4 runs (156 atoms): 2 to 47 s each on one shared H100.", "r²SCAN+rVV10 relaxations of a coverage's candidates in our DFT code, with other functionals' single points, 2 runs (156 atoms): 7,981 to 17,000 s each on 16 vCPUs (AMD EPYC 9755, Intel Xeon).", "basin hopping on the learned potentials PET-MAD-XS and PET-MAD-S (1.6) (156 atoms): 7,148 s on 32 vCPUs (Intel Xeon).", "r²SCAN+rVV10 relaxations of the surfaces that products leave behind, in our DFT code, with other functionals' single points (153 atoms): 9,374 s on 32 vCPUs (Intel Xeon 6975P-C).", "HSE06 single points in our DFT code, from r²SCAN+rVV10's states (156 atoms): 102 s on one H100."]}